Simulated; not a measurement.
{"formula": "Tb2ZnMnO6", "space_group": "P2_1/c", "property": "Bader charges", "method": {"name": "r²SCAN+U (U = 1.7 eV on Mn), with Bader's analysis of the density", "program": "our DFT code", "known_error": "In our tests on ten compounds of lanthanides with 4f in the core, our DFT code's charge on the lanthanide was 0.03 to 0.08 e higher than VASP's, and no other element's differed by more."}, "notes": ["A Bader charge is not an oxidation state: in a salt it's usually smaller, and in an alloy it also counts how the atoms share the space.", "Our own script averages the atoms' charges, and gives any maximum of the density on a bond between two like atoms of a non-metal or metalloid to those atoms.", "The remaining notes are on the crystal's structure and ground state.", "Tb is calculated as trivalent, with its 4f electrons held in the core, so their moment and levels are left out. Its PAW file is pslibrary's, regenerated with an added f projector that was set by agreement with VASP.", "Tb's filled 4f level can really lie above the anions' bands, and narrow the gap greatly.", "In our tests on oxides, the gap in r²SCAN with a U missed measured ones by 0.5 eV on average, and was about as often too wide as too narrow.", "r²SCAN+U can choose the wrong magnetic order, or give one to a crystal that really has none."], "values": {"mean_charges_e": {"Tb": 2.2, "Zn": 1.37, "Mn": 1.98, "O": -1.29}, "mean_basin_volumes_Å3": {"Tb": 13.2, "Zn": 8.2, "Mn": 6.5, "O": 11.6}}, "structure": {"cell": {"a": 5.258, "b": 5.585, "c": 9.16, "beta": 124.73}, "sites": [["Tb", "4e", 0.2302, 0.0704, 0.7489], ["Zn", "2a", 0, 0, 0], ["Mn", "2d", 0.5, 0, 0.5], ["O", "4e", 0.1544, 0.1851, 0.449], ["O", "4e", 0.2627, 0.7104, 0.4434], ["O", "4e", 0.3651, 0.0349, 0.2598]], "relaxed_in": "r²SCAN+U (U = 1.7 eV on Mn)", "starting_structure": "a calculated one from the Open Quantum Materials Database"}, "ground_state": {"method": "r²SCAN+U", "program": "our DFT code", "energy_above_hull_meV_per_atom": 0, "magnetic_order_without_4f_moments": "ferromagnetic"}, "run_times": {"this_property": ["Our DFT code, r²SCAN+U single point with Bader charges (20 atoms, 192 k-points, spin-polarised): 22 s on 16 vCPUs (AMD EPYC)."]}}